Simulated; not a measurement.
{"formula": "CdInAsS", "space_group": "R3m", "property": "point defect", "of": {"defect": "S vacancy"}, "method": {"name": "HSE06 supercell at one k-point, with the atoms held where r²SCAN+rVV10 left them after a search in PBEsol, and corrected for its size", "program": "VASP 6.6.1, with our DFT code for the band gap and the permittivities, and pydefect 0.10.1 for the correction", "known_error": "Seven anion vacancies' levels were 0.5 eV from measured ones on average."}, "notes": ["Charges from +2 to −2 were calculated, in a supercell of 48 atoms whose images lie 11.2 Å apart. There, at one mean-value k-point, away from Γ, VASP relaxed 13 defect structures with PBEsol, and then, with r²SCAN+rVV10, the best at each charge that the defect held. A relaxation stops, often at its first step in the second functional, once it is predicted to gain under 4 meV more in the first or 8 meV in the second, and that gain is counted. One that runs out of steps may have up to 50 meV left. The size correction (after Kumagai and Oba) uses a static permittivity of 11.4 to 12.4 by axis."], "caution": "The crystal's structure or ground state is in some doubt; see the notes after the results.", "values": {"host_band_gap_eV": 0.91, "stable_charges": [2, 0], "transition_levels": [{"charges": "+2/0", "above_valence_band_eV": 0.47, "below_conduction_band_eV": 0.45}]}, "structure": {"cell": {"a": 4.232, "c": 20.628}, "sites": [["Cd", "3a", 0, 0, 0], ["In", "3a", 0, 0, 0.4981], ["As", "3a", 0, 0, 0.8733], ["S", "3a", 0, 0, 0.3753]], "relaxed_in": "r²SCAN+rVV10", "starting_structure": "a calculated one, made by putting other elements into a structure from the Materials Project or the Crystallography Open Database and relaxing it with the learned potential PET-OMat"}, "ground_state": {"method": "r²SCAN+rVV10", "program": "our DFT code", "energy_above_hull_meV_per_atom": 20, "magnetic_order": "none"}, "notes_on_the_results": {"notes": ["VASP then ran HSE06 on four of the defect's structures and on the perfect cell, with the atoms held. Those are the states that were stable in r²SCAN or might become so, and the hybrid hasn't tested any other charge. The valence-band top is the perfect cell's highest level, moved by r²SCAN's step from its k-point to the true top, and the gap of 0.9 eV is HSE06's by our DFT code.", "As the Fermi level rises through the gap, the defect's charge goes from +2 to 0. (+2/0) lies 0.47 eV above the valence-band top and 0.45 eV below the conduction-band bottom. It takes more than one electron at once (negative U), and there the charge +1 lies 0.32 eV higher. No negative state was found to be stable in the gap.", "Counting from the valence-band top, the study from r²SCAN+rVV10's energies, in the same gap, has (+2/0) at 0.25 eV.", "At a charge of +2, its nearest In (at first 2.53 Å away) moves about 0.45 Å outwards, and its 3 nearest Cd (at first 2.59 Å away) move about 0.6 Å outwards. At a charge of 0, its nearest In (at first 2.53 Å away) moves about 0.75 Å inwards, and its 3 nearest Cd (at first 2.59 Å away) move by up to 0.4 Å outwards and 0.5 Å inwards.", "The remaining notes are on the crystal's structure and ground state.", "At its size, the gap in r²SCAN+rVV10 is typically 20 to 40% too narrow, by our tests, and can be under half the real one."]}, "run_times": {"this_property": ["Our DFT code, r²SCAN single point, 2 runs (4 atoms): 3 s (108 k-points) and 4 s (392 k-points) on 4 vCPUs.", "Our DFT code, r²SCAN single point with band energies, 4 runs (4 atoms, 242 k-points): from 5 s (bands at 19 k-points) to 9 s (bands at 150 k-points) on 4 vCPUs (Intel Xeon), summing to 28 s.", "Our DFT code, HSE06 single point with band energies (4 atoms, 196 k-points, bands at 1 k-point): 35 s on 16 vCPUs (AMD EPYC).", "Our DFT code, r²SCAN single point with band energies (4 atoms, 196 k-points, bands at 4 k-points): 7 s on 4 vCPUs (AMD EPYC).", "Our DFT code, r²SCAN DFPT Γ-point phonons, permittivity and Born charges with their ground state (4 atoms, 392 k-points, further k-points of its own for the field's response): 40 s on 16 vCPUs (AMD EPYC).", "pydefect, finite-size charge corrections, 17 runs: 2 to 3 s each on 4 vCPUs (AMD EPYC), summing to 41 s.", "Its runs, timed or not, include those on the perfect crystal, and the semilocal search for the defect's structures."]}}